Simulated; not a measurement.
{"formula": "IrV2Se6", "space_group": "P-1", "property": "magnetic ground state among collinear orders", "method": {"name": "r²SCAN+rVV10", "program": "dft", "known_error": "On metals of V to Ni other than oxides and halides in our tests, it told rightly whether a magnet has a net moment or is an antiferromagnet in 82 of 96, made strong magnets' net moments 14% too large on average, and gave moments to 13 of 22 that have no magnetic order. Its competing phases and elements may have used any of our builds. Put on one zero, their energies agreed within 0.13 meV per atom in nine of ten, but about one magnetic run in fifty ended in another state."}, "notes": ["The moments are spins alone, and a site's is that within a sphere whose radius is about 0.4 of its atom's shortest bond.", "A label such as V2 counts that element's sites, in the structure's order.", "The values with spin–orbit coupling rest on a further run, with no atom moved and the spins started along c. All the others leave it out.", "Moments that are too large can reverse the polarisation's sign, as they do in iron.", "In our tests, without rVV10, r²SCAN made most magnetic metals' net moments too large, a few by over half. A weak moment can be several times too large, and even a large one may not be real.", "Without a U, r²SCAN+rVV10 can turn an insulating sulfide or selenide with moments into a metal, as r²SCAN did GaV₄S₈ in our tests, though most such metals had no gap in HSE06 either."], "caution": "Some of these results are doubtful; see the notes after them.", "values": {"magnetic_order": "ferromagnetic", "kind_of_order_is_decided_in_this_method": true, "net_moment_μB_per_formula_unit": 1.45, "magnetisation_T": 0.09, "site_moments_μB": {"Ir": -0.07, "V2": 0.6, "V1": 1.21, "Se3": -0.06, "Se4": -0.07, "Se6": -0.08, "Se1": -0.08, "Se5": -0.05, "Se2": -0.07}, "spin_polarisation_at_fermi_level_percent": -20, "with_spin_orbit": {"sizes_of_spin_moments_μB": {"V": {"from": 0.62, "to": 1.22}}, "net_spin_moment_μB_per_formula_unit": 1.47}, "without_it_on_the_same_k_points": {"sizes_of_spin_moments_μB": {"V": {"from": 0.6, "to": 1.21}}, "net_spin_moment_μB_per_formula_unit": 1.44}}, "structure": {"cell": {"a": 7.101, "b": 7.739, "c": 8.09, "alpha": 67.81, "beta": 80.63, "gamma": 65.7}, "sites": [["Ir", "2i", 0.2466, 0.0252, 0.4559], ["V", "2i", 0.0558, 0.6701, 0.8333], ["V", "2i", 0.3706, 0.3221, 0.1723], ["Se", "2i", 0.0492, 0.595, 0.1722], ["Se", "2i", 0.1161, 0.7518, 0.5108], ["Se", "2i", 0.2428, 0.9065, 0.7936], ["Se", "2i", 0.2786, 0.0711, 0.137], ["Se", "2i", 0.3979, 0.2435, 0.4937], ["Se", "2i", 0.447, 0.4296, 0.8548]], "relaxed_in": "r²SCAN+rVV10", "starting_structure": "a calculated one from the Alexandria database"}, "ground_state": {"method": "r²SCAN+rVV10", "program": "dft", "energy_above_hull_meV_per_atom": 40}, "notes_on_the_results": {"notes": ["By their coarse meshes of k-points, the list's energies can be several meV off.", "The runs in the list of orders had another structure, spin state or filling of the orbitals than the ground state, so their energies don't measure the coupling of its spins.", "The polarisation is averaged over about 0.1 eV, and is negative since it favours the minority spin.", "The crystal's relaxation began in space group C2/m with 9 atoms in the primitive cell, and didn't keep that symmetry.", "This is the lowest state found from 26 collinear starts. The list's distances and energies, per V, are from rougher runs with fewer k-points, on one structure from earlier in the search, far from the final one. With the two compared states relaxed and with the full k-points, the best other state of short period (spins opposed in all of the pairs at 3.45 Å, all at 5.67 Å and all at 6.35 Å) lies 19.6 meV per V higher. An order that turns over less often, as with two layers up and two down, or unevenly, as with one spin in four, lies closer to parallel spins, at +13.5 meV per V with the full k-points, but isn't counted as the best other state. The list leaves out further states, from +26 up.", "Parallel spins gain 246 meV per V by a distortion that changes the crystal's symmetry, to which an opposed order led.", "Another order, which lay 5.1 meV per V above parallel spins in the rougher runs, has no final run on this state's structure. So their lead may be smaller."]}}